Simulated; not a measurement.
{"formula": "Sr2Ti6O11N2", "space_group": "Cm", "property": "spin–orbit splittings at the band edges", "method": {"name": "r²SCAN with spin–orbit coupling", "program": "dft", "known_error": "In our tests on 11 semiconductors with no atom heavier than tellurium, r²SCAN's split-off energies were typically 5% under the measured ones (in Carrier and Wei, arXiv:cond-mat/0403409), while its gaps are usually too narrow, and its spin splittings have had only one test against measurement (Sakano et al., arXiv:1205.3005)."}, "notes": ["The bands, and so the gap, were made self-consistent with spin–orbit coupling, with no atom moved.", "Coordinates of k are in the reciprocal axes of the conventional cell.", "The remaining notes are on the crystal's structure and ground state.", "The gap in r²SCAN is typically 20 to 30% too narrow, by our tests."], "structure": {"cell": {"a": 14.982, "b": 3.824, "c": 9.261, "beta": 99.4}, "sites": [["Sr", "2a", 0, 0, 0], ["Sr", "2a", 0.0927, 0, 0.5422], ["Ti", "2a", 0.3088, 0, 0.0265], ["Ti", "2a", 0.3742, 0, 0.3619], ["Ti", "2a", 0.4179, 0, 0.69], ["Ti", "2a", 0.663, 0, 0.8671], ["Ti", "2a", 0.7057, 0, 0.2225], ["Ti", "2a", 0.7765, 0, 0.5583], ["O", "2a", 0.178, 0, 0.9127], ["O", "2a", 0.2421, 0, 0.2177], ["O", "2a", 0.3761, 0, 0.8826], ["O", "2a", 0.4119, 0, 0.1729], ["O", "2a", 0.4773, 0, 0.5007], ["O", "2a", 0.5388, 0, 0.8021], ["O", "2a", 0.6045, 0, 0.0955], ["O", "2a", 0.6681, 0, 0.4005], ["O", "2a", 0.7801, 0, 0.0332], ["O", "2a", 0.8447, 0, 0.3562], ["O", "2a", 0.9062, 0, 0.6873], ["N", "2a", 0.3072, 0, 0.5422], ["N", "2a", 0.6985, 0, 0.6906]], "relaxed_in": "r²SCAN", "starting_structure": "a calculated one from the Materials Project"}, "values": {"r²SCAN_gap_without_the_coupling_eV": 2.17, "r²SCAN_gap_with_the_coupling_eV": 2.17, "valence_top_at": "near k = (1, 0.47, −0.46)", "conduction_bottom_at": "zone-boundary point k = (1, 0, −0.5)", "valence_spin_splitting_meV": 3, "conduction_spin_splitting_meV": 0, "conduction_spin_splitting_coefficient_α_eV_Å": "under 0.05"}, "ground_state": {"method": "r²SCAN", "program": "dft", "energy_above_hull_meV_per_atom": 41, "magnetic_order": "none"}, "notes_on_the_results": {"notes": ["Without the coupling, neither edge is a threefold level that lies clear of the other bands, so no split-off energy is given.", "Spins at the valence edge: the band's two branches lie 3.2 meV apart. The edge is a valley away from the k-points at which time reversal makes them meet, so it has no linear coefficient.", "Spins at the conduction edge: the band's two branches lie within 1 meV of each other. Near the zone-boundary point k = (1, 0, −0.5) they have no splitting that is linear in k, or one with a coefficient under 0.05 eV Å. The fit gives about 0.018, which is too small to be resolved here."]}, "run_times": {"this_property": ["r²SCAN+SOC single point with band energies (21 atoms, 36 k-points, with a search for the band edges over many further k-points): 81 s on 16 vCPUs (AMD EPYC)."]}}